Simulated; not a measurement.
{"formula": "CeNi9Si2", "space_group": "I4_1/amd", "property": "plasma frequency and Fermi velocity", "method": {"name": "r²SCAN", "program": "The DFT code and BoltzTraP2 26.3.1", "known_error": "In our tests on 28 metals, its plasma frequencies missed the measured ones by 13% in the median and were mostly too high, most of all in the magnets Fe and FeSn, at 1.7 and 2.6 times the measured."}, "notes": ["BoltzTraP2 interpolated the bands from 468 irreducible k-points. The sums over the Fermi surface are at 300 K, without spin–orbit coupling. The plasma frequency is Drude's, unscreened. All electrons are taken to have one mean free path λ, which isn't calculated. Correlations that make electrons heavier are left out.", "Where Ce's 4f states lie at the Fermi level, their correlation can make the real velocity and plasma frequency far lower.", "The remaining notes are on the crystal's structure and ground state.", "r²SCAN leaves the 4f electron of trivalent Ce at the Fermi level, which can make an insulator a metal. A partly filled 4f shell has several states in r²SCAN, and a calculation can end in one that is up to 0.1 eV per atom above the lowest."], "values": {"plasma_frequency_eV": 2.72, "rms_fermi_velocity_1e5_m_per_s": 2.52, "resistivity_times_mean_free_path_1e-16_ohm_m2": 18.3, "lowest_plasma_frequency_eV": 1.85, "highest_plasma_frequency_eV": 3.91, "resistivity_times_mean_free_path_along_best_axis_1e-16_ohm_m2": 9.96, "resistivity_times_mean_free_path_along_worst_axis_1e-16_ohm_m2": 31.6}, "structure": {"origin_choice": 2, "cell": {"a": 9.702, "c": 6.128}, "sites": [["Ce", "4a", 0, 0.75, 0.125], ["Ni", "4b", 0, 0.25, 0.375], ["Ni", "32i", 0.1243, 0.0472, 0.1867], ["Si", "8d", 0, 0, 0.5]], "relaxed_in": "r²SCAN", "starting_structure": "a calculated one from the Materials Project"}, "ground_state": {"method": "r²SCAN", "program": "dft", "energy_above_hull_meV_per_atom": 0, "magnetic_order": "none"}, "notes_on_the_results": {"notes": ["The plasma frequency is 1.85 eV in the ab plane and 3.91 along c, with a root mean square of 2.72. On their own k-mesh, these sums have 0.54 states per eV and atom at the Fermi level.", "The resistivity times λ is 31.6 × 10⁻¹⁶ Ω m² in the ab plane and 9.96 along c, with a harmonic mean of 18.3."]}, "run_times": {"this_property": ["r²SCAN single point with band energies, 8 runs (24 atoms, 160 k-points): from 15 s (bands at 36 k-points) to 88 s (bands at 320 k-points) on 16 vCPUs (AMD EPYC), summing to 6.9 min.", "BoltzTraP2, band interpolation and Boltzmann transport, 4 runs (24 atoms, 20 bands): from 4 s (36 irreducible k-points) to 7 s (468 irreducible k-points) on 4 vCPUs (AMD EPYC), summing to 21 s.", "Together these used 1.9 vCPU-hours."]}}